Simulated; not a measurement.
{"formula": "CsTl2MoCl6", "space_group": "P2_1/c", "property": "electric field gradients and quadrupole couplings", "method": {"name": "r²SCAN+U+rVV10 (U = 2.7 eV on Mo)", "program": "dft", "known_error": "In our tests on 74 crystals, none a known magnet or with a U, 83 quadrupole couplings lay typically 10% from the measured ones, but small ones can be far off, and in four salts with nearly degenerate d orbitals Fe's Mössbauer splittings were mostly 1.6 to 3 times too large."}, "notes": ["The gradients are for atoms at rest. Vzz is the tensor's principal value of largest size. A coupling is the size of eQVzz/h, for the isotope's tabulated quadrupole moment Q (Stone, IAEA, INDC(NDS)-0833, 2021). A site's number counts its element's sites in the structure's order.", "Spin–orbit coupling is left out, which can move the gradients at and beside Tl. In our tests it moved some heavy elements' by next to nothing, and Bi's in Bi₂Se₃ by over half.", "We haven't compared a gradient at Tl with measurement, so the known error doesn't cover it.", "The gradients are those of the magnetic state, whose order, uneven filling of the orbitals or slight distortion can give a site a gradient or an asymmetry that the structure's symmetry forbids. Where it makes a site's atoms differ, the largest is given. An NQR line leaves out the hyperfine field of that order, which would split it.", "The remaining notes are on the crystal's structure and ground state.", "r²SCAN+U+rVV10 can choose the wrong magnetic order, or give one to a crystal that really has none."], "caution": "Some of these results are doubtful; see the notes after them.", "values": {"sites": {"Cs": {"Vzz_1e21_V_per_m2": -7.87, "asymmetry": 0.82, "isotope": "133Cs", "quadrupole_coupling_size_MHz": 0.653, "highest_NQR_line_MHz": 0.13}, "Tl": {"Vzz_1e21_V_per_m2": 3.37, "asymmetry": 0.92}, "Mo": {"Vzz_1e21_V_per_m2": -0.79, "asymmetry": 0.89, "isotope": "95Mo", "quadrupole_coupling_size_MHz": 0.42, "highest_NQR_line_MHz": 0.113}, "Cl1": {"Vzz_1e21_V_per_m2": 8.68, "asymmetry": 0.27, "Vzz_axis": "towards a neighbouring Mo", "isotope": "35Cl", "quadrupole_coupling_size_MHz": 17.1, "highest_NQR_line_MHz": 8.67}, "Cl2": {"Vzz_1e21_V_per_m2": 10.5, "asymmetry": 0.29, "Vzz_axis": "towards a neighbouring Mo", "isotope": "35Cl", "quadrupole_coupling_size_MHz": 20.8, "highest_NQR_line_MHz": 10.5}, "Cl3": {"Vzz_1e21_V_per_m2": 8.66, "asymmetry": 0.6, "Vzz_axis": "towards a neighbouring Mo", "isotope": "35Cl", "quadrupole_coupling_size_MHz": 17.1, "highest_NQR_line_MHz": 9.05}}}, "structure": {"cell": {"a": 7.049, "b": 8.542, "c": 11.782, "beta": 120.51}, "sites": [["Cs", "2a", 0, 0, 0], ["Tl", "4e", 0.2073, 0.0656, 0.742], ["Mo", "2d", 0.5, 0, 0.5], ["Cl", "4e", 0.1745, 0.1447, 0.4722], ["Cl", "4e", 0.2608, 0.7291, 0.8867], ["Cl", "4e", 0.4422, 0.1079, 0.29]], "relaxed_in": "r²SCAN+U+rVV10 (U = 2.7 eV on Mo)", "starting_structure": "a calculated one from the Alexandria database"}, "ground_state": {"method": "r²SCAN+U+rVV10", "program": "dft", "energy_above_hull_meV_per_atom": 31, "magnetic_order": "ferromagnetic", "kind_of_order_is_decided_in_this_method": false}, "notes_on_the_results": {"notes": ["By Löwdin's projections, Cl1's p orbital along the axis of Vzz holds 1.72 electrons, and the two across it 1.85 each on average; Cl2's p orbital along the axis of Vzz holds 1.70 electrons, and the two across it 1.88 each on average; Cl3's p orbital along the axis of Vzz holds 1.72 electrons, and the two across it 1.85 each on average. These counts move charge from anions to cations, so they compare only between sites with like neighbours, and to about 0.03 electron. In our tests an imbalance of under 0.2 electron followed the gradient poorly.", "Where the asymmetry is near 1, Vzz's sign and axis say little.", "The remaining notes are on the crystal's structure and ground state.", "The magnetic order is undecided, since the lowest states are too close to rank with confidence. The spins lie 7.0 Å or more apart and hardly couple, so they would be paramagnetic at all but the lowest temperatures.", "The gap depends on the order: in r²SCAN+U+rVV10 and on the same k-points, another state, with opposed spins and no net moment, has a gap that is 0.25 eV wider.", "The gap in r²SCAN+U+rVV10 may be too narrow, but a U on Mo or W can also open a gap in a crystal that is really a metal."]}, "run_times": {"this_property": ["r²SCAN+U+rVV10 single point with electric field gradients (20 atoms, 72 k-points, spin-polarised): 49 s on 16 vCPUs (Intel Xeon).", "r²SCAN+U+rVV10 single point (20 atoms, 72 k-points, spin-polarised): 62 s on 16 vCPUs (Intel Xeon).", "Together these used 30 vCPU-minutes."]}}